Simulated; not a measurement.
{"fragment": "O", "formula": "O", "covered_by": "tmm*, 3 in the cell, or 2.2 a nm²", "abbreviations": {"tmm": "trimethylenemethane, C4H6"}, "face": "Ru(10-15)", "about": "Part of a network of reactions for the thermal atomic layer deposition of Ru on itself. The slab was cut from the crystal at rev-vdW-DF2's lattice (a = 2.711, c = 4.276 Å), and is 7.2 Å thick, with its lowest 50% of atoms held. It has narrow (0001) terraces, between steps of both close-packed sorts. In rev-vdW-DF2's tests of this slab with Cl, CO and an adatom, a finer k-mesh than the energies' moved an energy of adsorption by up to 0.01 eV (0.6%), a wider cell (where the site was the same) by 0.01 eV (0.6%), and more held layers by 0.13 eV (7.0%), where the percentages are of those energies' mean size.", "method": "Plane-wave PAW DFT in our DFT code. rev-vdW-DF2 made the structures and vibrations, from starts that learned potentials proposed, and r²SCAN+rVV10, optB88-vdW and RPBE are single points on those structures. optB88-vdW is close kin to rev-vdW-DF2, so their agreement shows little. RPBE has no dispersion, so it binds large fragments too weakly, to the slab and to each other. A star marks what is adsorbed. Energies are electronic, with no zero-point energy unless they say so. PET-MAD ran with D3 dispersion. The slab is Ru80, with its lowest 40 atoms held, in a cell of 1.35 nm² by 22.5 Å, with a dipole correction. Its k-mesh is 2×2 shifted for structures and 3×3 for energies, which are extrapolated from a Gaussian smearing of 0.2 eV. Each energy had a search for lower electronic states. rev-vdW-DF2's also tested for a magnet, and the other methods have spin only where it found one. In a bond or a structure the slab's atoms are marked (s) and the layer's (l), and z is from the slab's highest atom under the layer alone. Atoms count as bonded within 1.22 times the sum of their covalent radii plus 0.1 Å, and hollows of different stacking aren't told apart. Wavenumbers are with the slab held still, so by the reduced mass the stretch of a bond to one of its atoms is too low, by up to about half where that atom is much the lighter. The layer is held still too, so the stretch of a heavy atom's bond to one of its light atoms can be several times too low. The layer's copies are spectators, and whatever the equation names is added to them. Every structure has that same count, which stay whole on the slab but are arranged anew, and its energy is taken against the layer alone, as its own search arranged it, which needn't be the lowest way. What is added can squeeze the spectators into the rest of a small cell, which can cost more than on a wide face at this coverage. Only a metal atom that is added, bare or in a complex, may bond to spectators, and not if one of its ligands is their like. Any other bond to one counts as another species, and so as another step. Whether such a layer would form, or last at a process's temperature, isn't tested here.", "the_layer_alone_in_rev-vdW-DF2": {"copies_by_their_bonds": {"C to 1 Ru (×4)": 2, "C to 1 Ru (×3)": 1}}, "known_errors": ["Against 9 binding energies of H, O and small molecules on Ru, Rh and Ir, derived from measurements, the mean absolute error was 0.33 eV (29% of the mean size) in rev-vdW-DF2, 0.49 (43%) in r²SCAN+rVV10, 0.33 (29%) in optB88-vdW and 0.29 (25%) in RPBE. In rev-vdW-DF2, all of them were too strong. RPBE's error is mostly that of NH₃ and two alkanes, which it binds too weakly or not at all. In rev-vdW-DF2, 7 differences between them of over 0.2 eV (0.61 on average) were 25% off, and 100% had the right sign. So rev-vdW-DF2 missed our pass mark (0.2 eV and 25%, with differences under 50% off and 85% right in sign). Trends between faces are barely tested. No measured case had a halogen, a precursor or a large ligand, or was on Mo or a compound.", "That check is of clean faces. Among spectators only two values were checked, water's binding among O on Ru and CO's barrier to burning among O on Rh (with 0.44 of a layer, against the measured 0.5), and the mean absolute error was 0.18 eV (20% of the mean size) in rev-vdW-DF2, 0.33 (37%) in r²SCAN+rVV10, 0.18 (21%) in optB88-vdW and 0.27 (30%) in RPBE. These are too few for a pass.", "A lower arrangement may exist. A fragment that is no step's reactant has seldom had such a start.", "Of 161 random states and tops on covered faces, a search twice as long from another seed found one lower by over 0.1 eV for 29 (18%), by 1.12 eV at most, and only a higher one for 25. It found one for 1 of the 2 that had none.", "In 14 random cases with no spin in the narrower cells, VASP's r²SCAN+rVV10 gave the saddles' heights over their two ends within 0.008 eV of this program's on average (1.0% of their mean size), and 0.04 eV at worst."], "search": "The learned potential PET-MAD relaxed 64 starts, and then 32 changes to the lowest. Some were set aside, as a spectator broke up (6 starts). Another learned potential relaxed the lowest again. DFT relaxed 4 of the proposed structures.", "reaction": "H2O(g) → O* + H2(g)", "its_energy_eV": {"covered": {"rev-vdW-DF2": -0.86, "r²SCAN+rVV10": -0.92, "optB88-vdW": -0.92, "RPBE": -0.52, "range": "0.40 eV, 50% of their mean size (0.06 eV without RPBE)", "signs": "agree"}, "clean": {"rev-vdW-DF2": -0.78, "r²SCAN+rVV10": -0.83, "optB88-vdW": -0.83, "RPBE": -0.46}}, "rise_from_the_clean_face_eV": {"rev-vdW-DF2": -0.09, "r²SCAN+rVV10": -0.09, "optB88-vdW": -0.09, "RPBE": -0.06, "range": "0.03 eV, of values near zero (0.00 eV without RPBE)", "signs": "agree"}, "in_rev-vdW-DF2": {"bonded": "O to 2 Ru", "bonded_on_the_clean_face": "O to 2 Ru", "bonds_to_the_slab_Å": {"O1–Ru(s)": [1.89, 1.9]}, "bader_charge_e": -0.84, "work_function_eV": {"the_layer_alone": 4.16, "with_it": 4.3}, "wavenumbers_cm-1": "183 414 552", "to_the_nearest_spectators_Å": ["O1–H(l) 3.20", "O1–H(l) 4.17", "O1–C(l) 4.30"], "structure_Å": "O1 0.00 0.00 1.26; Ru(s) 0.37 -1.38 0.02; Ru(s) 0.08 1.44 0.03; H(l) 3.18 0.25 0.98; H(l) -2.17 -3.54 1.53; C(l) 1.30 -4.02 2.02"}, "run_times": ["a search for a fragment's layers with the learned potential PET-MAD (160 atoms): 4,257 s on 16 vCPUs (AMD EPYC).", "anneals by molecular dynamics, and relaxations with a learned potential, and not DFT (110 atoms): 30 s on one shared H100.", "relaxations with a learned potential, and not DFT, 2 runs (110 to 111 atoms): 2 s each on one shared H100.", "rev-vdW-DF2 relaxation of a slab in our DFT code, 9 runs (110 to 111 atoms): 112 to 416 s each on 16 vCPUs (AMD EPYC).", "rev-vdW-DF2 single point on a slab in our DFT code, with a search for lower electronic states, 6 runs (110 to 111 atoms): 41 to 920 s each on 16 vCPUs (AMD EPYC, Intel Xeon).", "a search for a fragment's poses with the learned potential PET-MAD (81 atoms): 63 s on 16 vCPUs (AMD EPYC).", "a search for a fragment's poses among spectators with the learned potential PET-MAD (111 atoms): 372 s on 16 vCPUs (Intel Xeon).", "r²SCAN+rVV10 single point on a slab in our DFT code, with a search for lower electronic states, 3 runs (110 to 111 atoms): 245 to 477 s each on 16 vCPUs (AMD EPYC, Intel Xeon).", "optB88-vdW single point on a slab in our DFT code, with a search for lower electronic states, 3 runs (110 to 111 atoms): 73 to 234 s each on 16 vCPUs (AMD EPYC, Intel Xeon).", "RPBE single point on a slab in our DFT code, with a search for lower electronic states, 3 runs (110 to 111 atoms): 50 to 173 s each on 16 vCPUs (AMD EPYC, Intel Xeon).", "rev-vdW-DF2 force constants of an adsorbate by finite differences in our DFT code (111 atoms): 116 s on 16 vCPUs (AMD EPYC)."]}